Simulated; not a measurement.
{"material": "amorphous As₄₇Ge₁₃Se₄₀", "family": "selector and phase-change alloys", "design": {"base": "As", "second": "Ge", "second_percent": 13, "third": "Se", "third_percent": 40, "fourth": null, "fourth_percent": 0}, "nominal_atomic_percent": {"As": 47.0, "Ge": 13.0, "Se": 40.0}, "method": "One cell of this glass, which learned potentials quenched from the melt and DFT then relaxed. One cell's values scatter about the glass's. The melts were cooled under a load, which was chosen to bring six trial glasses near their measured densities. So fast a quench leaves more disorder than a real glass has, and the composition may really crystallise or unmix. VASP then calculated the cells in r²SCAN+rVV10 at one k-point, without spin. A learned potential proposes how the ions follow a strain or a field, and directions in which it slides are pinned. That can leave one cell's modulus a fifth too high. The moduli are Voigt's averages, an upper bound. Neighbours are counted within 0.4 Å of the sum of their covalent radii but not across four-membered rings, and their means are over the atoms. The mean bond length averages each kind of bond's median. The formation energy is from the elements' crystals and molecules, with no correction. The electrons' responses are plain r²SCAN's. The spectrum is of independent electrons on a finer mesh, with the empty bands raised by HSE06's shift. Tauc's line is fitted where α is 100,000 to 400,000 per cm. The index is at 1550 nm, from that spectrum alone. The index leaves out the defects' absorption, below the Tauc gap or under 0.25 eV in r²SCAN. A nearly gapless cell's index can be a fifth from the others'.", "check_against_measurements": {"summary": "Against measurements on chalcogenide films and glasses, this method's mean error, and its root-mean-square error in a change, were: density 3% low and 4% (32 cases, and 1 with no value); Young's modulus 14% low and 20% (32 cases); index 7% high and 11% (18 cases); dielectric constant κ 4% high and 24% (8 cases, and 2 with no value); Tauc gap 22% low and 29% (27 cases). Over amorphous materials of all sorts, they were 1% high and 2% for 50 bond lengths, and 1% high and 13% for 53 coordination numbers. Between like materials the Tauc gap did no better than predicting no change. There were too few cases to judge dielectric constant κ. No formation energy or thermal conductivity was compared.", "properties": {"density": {"bar": "met", "least_change_taken_as_resolved": "10%"}, "Young's modulus": {"bar": "missed, with an error in a change of 20%, against a bar of 13% and 44% for predicting no change", "least_change_taken_as_resolved": "22%"}, "refractive index": {"bar": "missed, with an error in a change of 11%, against a bar of 3.5% and 22% for predicting no change", "least_change_taken_as_resolved": "13%"}, "mean bond length": {"bar": "missed, with an error in a change of 2.7% among films, against a bar of 2% and 22% for predicting no change", "least_change_taken_as_resolved": "4%"}, "mean coordination number": {"bar": "missed, with an error in a change of 13% (15% among films), against a bar of 10% and 69% for predicting no change", "least_change_taken_as_resolved": "17%"}}, "failed": {"Tauc gap, between like materials": "an error in a change of 29%, against a bar of 9% and 24% for predicting no change"}}, "atoms_in_the_cell": {"As": 48, "Ge": 13, "Se": 41}, "density_g_per_cm3": 4.579, "youngs_modulus_gpa": 23.626, "mean_coordination": 2.745, "mean_bond_length_angstrom": 2.447, "formation_energy_ev_per_atom": -0.033, "bulk_modulus_gpa": 16.552, "shear_modulus_gpa": 9.36, "failures": [], "structure_from_the_learned_potential": {"cubic_cell_side_angstrom": 14.144, "positions_angstrom": {"As": [[4.61, 13.293, 5.705], [4.512, 5.865, 2.522], [0.179, 8.645, 2.379], [13.784, 5.541, 3.431], [10.961, 9.154, 2.332], [7.984, 0.244, 8.364], [12.001, 6.742, 4.867], [12.594, 0.649, 7.704], [7.886, 9.39, 8.228], [1.165, 8.715, 9.67], [6.632, 4.524, 2.23], [1.634, 12.915, 13.22], [11.046, 4.58, 5.563], [11.579, 12.955, 9.043], [5.369, 8.133, 1.779], [3.662, 10.807, 11.189], [14.019, 6.381, 7.039], [13.504, 4.651, 12.983], [4.628, 9.251, 3.89], [13.089, 9.601, 8.936], [6.89, 10.237, 4.46], [7.752, 3.659, 8.828], [4.246, 12.845, 12.389], [2.962, 11.691, 8.955], [3.321, 5.97, 8.108], [12.694, 4.36, 7.433], [0.594, 12.213, 9.443], [9.748, 0.148, 10.066], [1.273, 5.265, 5.282], [0.48, 13.885, 11.252], [1.503, 10.571, 12.434], [9.979, 11.443, 7.899], [3.948, 3.917, 9.311], [0.39, 2.447, 13.639], [5.816, 0.039, 3.731], [10.285, 8.07, 6.734], [4.64, 0.065, 10.421], [8.854, 13.066, 6.471], [11.79, 7.505, 8.576], [4.801, 7.511, 9.419], [4.162, 4.761, 11.659], [13.56, 12.307, 0.567], [0.102, 3.14, 5.924], [2.071, 1.005, 1.993], [10.483, 12.651, 13.15], [1.21, 6.29, 9.312], [10.633, 6.737, 2.792], [12.663, 3.415, 4.01]], "Ge": [[2.417, 1.162, 10.779], [5.841, 2.615, 5.822], [4.379, 1.825, 2.519], [13.769, 13.768, 4.124], [10.427, 4.84, 11.02], [7.771, 7.6, 1.72], [10.383, 2.349, 13.545], [6.625, 11.955, 6.31], [9.036, 13.488, 0.846], [0.687, 11.065, 2.267], [2.873, 9.748, 0.159], [10.515, 8.299, 10.547], [7.194, 12.156, 2.922]], "Se": [[9.231, 2.173, 7.605], [7.5, 1.455, 4.563], [5.052, 6.952, 4.627], [11.872, 0.279, 5.407], [5.5, 2.928, 0.774], [12.143, 9.956, 11.14], [4.686, 1.023, 7.181], [7.64, 5.678, 0.357], [1.775, 2.884, 9.236], [1.675, 0.851, 4.355], [9.034, 1.696, 1.201], [8.499, 6.994, 3.885], [9.494, 12.704, 3.066], [0.112, 11.504, 4.509], [8.898, 3.273, 11.919], [5.096, 9.089, 13.752], [12.631, 3.888, 10.85], [6.179, 11.172, 8.508], [8.225, 8.994, 10.553], [9.086, 9.353, 0.824], [12.634, 8.644, 0.662], [10.984, 10.246, 6.053], [6.096, 5.97, 10.732], [3.054, 11.409, 1.884], [2.667, 2.314, 12.855], [2.388, 9.644, 7.81], [10.539, 6.767, 12.383], [11.736, 4.024, 0.409], [9.456, 5.411, 8.908], [8.738, 12.624, 11.487], [2.484, 6.356, 11.845], [6.012, 1.752, 11.185], [11.702, 0.519, 12.749], [1.952, 7.738, 1.094], [6.843, 12.51, 0.605], [12.968, 0.053, 1.913], [0.645, 13.763, 7.615], [1.259, 3.252, 1.619], [6.63, 4.589, 6.826], [6.354, 7.649, 7.556], [4.141, 3.429, 4.3]]}}, "structure_relaxed_by_dft": {"cubic_cell_side_angstrom": 14.13, "positions_angstrom": {"As": [[4.647, 13.386, 5.654], [4.568, 6.002, 2.396], [0.194, 8.563, 2.59], [13.797, 5.502, 3.587], [10.943, 9.006, 2.319], [7.882, 0.167, 8.437], [11.852, 6.69, 4.94], [12.555, 0.665, 7.735], [7.789, 9.349, 8.229], [1.12, 8.704, 9.649], [6.644, 4.552, 2.163], [1.748, 13.004, 13.097], [10.937, 4.492, 5.596], [11.55, 12.873, 8.985], [5.464, 8.262, 1.724], [3.632, 10.721, 11.104], [13.858, 6.2, 7.259], [13.459, 4.658, 12.911], [4.74, 9.375, 3.845], [13.119, 9.629, 8.774], [6.994, 10.195, 4.616], [7.634, 3.725, 8.834], [4.171, 12.824, 12.32], [2.984, 11.615, 8.851], [3.188, 6.028, 8.214], [12.485, 4.198, 7.543], [0.61, 12.183, 9.359], [9.747, 0.069, 10.064], [1.218, 5.155, 5.43], [0.512, 13.86, 11.153], [1.489, 10.622, 12.382], [9.949, 11.47, 7.752], [3.964, 3.965, 9.303], [0.388, 2.466, 13.542], [5.893, 0.037, 3.631], [10.299, 8.113, 6.533], [4.558, 0.075, 10.3], [8.807, 13.166, 6.414], [11.768, 7.542, 8.425], [4.678, 7.565, 9.528], [4.241, 4.726, 11.698], [13.003, 12.021, 1.065], [0.033, 3.039, 6.064], [2.025, 1.047, 2.023], [10.515, 12.522, 13.095], [1.086, 6.23, 9.508], [10.576, 6.591, 2.811], [12.641, 3.354, 4.105]], "Ge": [[2.375, 1.207, 10.656], [5.903, 2.74, 5.739], [4.36, 1.891, 2.552], [13.838, 13.845, 4.255], [10.433, 4.792, 10.94], [7.818, 7.608, 1.525], [10.382, 2.249, 13.499], [6.612, 11.997, 6.318], [9.122, 13.327, 0.828], [0.531, 11.013, 2.517], [2.754, 9.829, 0.208], [10.532, 8.309, 10.458], [7.471, 12.092, 3.058]], "Se": [[9.07, 2.146, 7.687], [7.512, 1.548, 4.465], [4.893, 7.019, 4.577], [11.855, 0.364, 5.416], [5.426, 2.991, 0.738], [12.137, 10.009, 10.974], [4.757, 1.154, 7.12], [7.658, 5.65, 0.235], [1.757, 2.971, 9.169], [1.669, 1.119, 4.412], [8.992, 1.564, 1.135], [8.377, 6.998, 3.743], [9.847, 12.391, 2.925], [0.339, 11.641, 4.796], [8.909, 3.237, 11.884], [5.006, 9.238, 13.748], [12.628, 3.779, 10.806], [6.271, 11.231, 8.577], [8.206, 8.859, 10.525], [9.249, 9.244, 0.607], [12.731, 8.537, 0.776], [11.052, 10.31, 5.921], [6.084, 6.029, 10.735], [2.841, 11.505, 1.925], [2.681, 2.328, 12.765], [2.43, 9.514, 7.78], [10.67, 6.76, 12.271], [11.707, 3.955, 0.368], [9.445, 5.391, 8.844], [8.745, 12.507, 11.457], [2.537, 6.32, 11.989], [6.045, 1.673, 11.062], [11.727, 0.414, 12.732], [1.959, 7.79, 1.213], [6.939, 12.311, 0.725], [13.232, 0.068, 1.963], [0.648, 13.823, 7.604], [1.219, 3.284, 1.538], [6.657, 4.708, 6.773], [6.157, 7.728, 7.58], [4.22, 3.633, 4.256]]}}, "run_times": ["melt and quench on a learned NEP in LAMMPS, and an anneal on PET-MAD-S 1.6, 6 runs (98 to 102 atoms): 1,071 to 1,461 s each on 4 vCPUs (AMD EPYC).", "r²SCAN+rVV10 relaxation in VASP, 6 runs (98 to 102 atoms): 463 to 906 s each on 16 vCPUs (AMD EPYC, Intel Xeon).", "r²SCAN response to a field in VASP, 3 runs (98 to 102 atoms): 1,564 to 6,024 s each on 16 vCPUs (AMD EPYC, Intel Xeon).", "r²SCAN+rVV10 force constants in VASP, 3 runs (98 to 102 atoms): 571 to 802 s each on 16 vCPUs (AMD EPYC).", "r²SCAN+rVV10 elastic constants in VASP, 6 runs (98 to 102 atoms): 562 to 952 s each on 16 vCPUs (AMD EPYC, Intel Xeon).", "HSE06 levels in VASP, 4 runs (98 to 102 atoms): 126 to 1,479 s each on 16 vCPUs (AMD EPYC, Intel Xeon).", "r²SCAN optical spectrum in VASP, 4 runs (98 to 102 atoms): 394 to 680 s each on 16 vCPUs (AMD EPYC, Intel Xeon).", "r²SCAN response to a field in VASP, with no result: 67 s on 16 vCPUs (Intel Xeon)."]}